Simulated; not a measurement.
{"formula": "GaAl2P3", "space_group": "Cc", "property": "point defect", "of": {"defect": "Al on Ga's site"}, "method": {"name": "HSE06 supercell at one k-point, with the atoms held where r²SCAN left them after a search in PBEsol, and corrected for its size", "program": "VASP 6.6.1, with our DFT code for the band gap and the permittivities, and pydefect 0.10.1 for the correction", "known_error": "This sort of defect wasn't checked systematically, but donors' levels deeper than 0.1 eV were 0.3 eV from measured ones on average, and anion vacancies' 0.5 eV."}, "notes": ["VASP then ran HSE06 on one of the defect's structures and on the perfect cell, with the atoms held. Those are the states that were stable in r²SCAN or might become so, and the hybrid hasn't tested any other charge. The valence-band top is the perfect cell's highest level, moved by r²SCAN's step from its k-point to the true top, and the gap of 2.3 eV is HSE06's by our DFT code.", "An electron that might trap itself beside it wasn't sought. Only the nearest neighbours are listed, so longer bonds may be left out.", "The remaining notes are on the crystal's structure and ground state.", "The gap in r²SCAN is typically 20 to 30% too narrow, by our tests."], "values": {"host_band_gap_eV": 2.29, "stable_charges": [0], "transition_levels": []}, "structure": {"cell": {"a": 6.702, "b": 11.606, "c": 6.701, "beta": 109.48}, "sites": [["Ga", "4a", 0, 0.083, 0], ["Al", "4a", 0.0002, 0.2499, 0.5001], ["Al", "4a", 0.4996, 0.0834, 0.5], ["P", "4a", 0.3749, 0.4168, 0.1252], ["P", "4a", 0.3752, 0.2503, 0.6251], ["P", "4a", 0.3749, 0.0834, 0.125]], "relaxed_in": "r²SCAN", "starting_structure": "a calculated one from the Alexandria database"}, "ground_state": {"method": "r²SCAN", "program": "our DFT code", "energy_above_hull_meV_per_atom": 3, "magnetic_order": "none"}, "notes_on_the_results": {"notes": ["Charges from +2 to −2 were calculated, in a supercell of 48 atoms whose images lie 10.2 Å apart. There, at one mean-value k-point, away from Γ, VASP relaxed 16 defect structures with PBEsol, and then, with r²SCAN, the best at each charge that the defect held. A relaxation stops, often at its first step in the second functional, once it is predicted to gain under 4 meV more in the first or 8 meV in the second, and that gain is counted. One that runs out of steps may have up to 50 meV left. The size correction (after Kumagai and Oba) uses a static permittivity of 10.1.", "The defect is neutral at every Fermi level, with no level found in the gap. No positive state was found to be stable in the gap. No negative state was found to be stable in the gap.", "Counting from the valence-band top, the study from r²SCAN's energies, in the same gap, has no level in the gap.", "At a charge of 0, it has 4 P at 2.36 Å, where Ga had 4 P at 2.37 Å."]}, "run_times": {"this_property": ["Our DFT code, r²SCAN single point (12 atoms, 36 k-points): 8 s on 4 vCPUs (AMD EPYC).", "Our DFT code, HSE06 single point with band energies (12 atoms, 36 k-points, bands at 2 k-points): 63 s on 16 vCPUs (AMD EPYC).", "Our DFT code, r²SCAN single point with band energies (12 atoms, 84 k-points, bands at 4 k-points): 11 s on 4 vCPUs (AMD EPYC).", "Our DFT code, r²SCAN DFPT Γ-point phonons, permittivity and Born charges with their ground state (12 atoms, 4×4×4 k-mesh, 6×6×6 k-mesh for the density and further k-points of its own for the field's response): 83 s on 16 vCPUs (AMD EPYC).", "pydefect, finite-size charge corrections, 14 runs: 1 to 2 s each on 4 vCPUs, summing to 27 s.", "Its runs, timed or not, include those on the perfect crystal, and the semilocal search for the defect's structures."]}}